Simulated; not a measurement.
{"material": "amorphous Zn₇₉In₁₃Sn₈ oxide", "nominal_atomic_percent": {"In": 6.06, "O": 53.38, "Sn": 3.73, "Zn": 36.83}, "how_its_cells_were_made": "The learned potential PET-MAD-S 1.6 cooled 6 melts of about 100 atoms (starting temperature 2200 to 2600 K) at 48 to 170 K/ps, with its pressure corrected to DFT's, to 45% of their starting temperature, and then to 300 K in a few ps. VASP, in r²SCAN+rVV10 without spin, then relaxed each glass's atoms and volume at 0 K. Springs kept the hot anions from pairing. So fast a quench leaves more disorder than a real glass has, and the composition may really crystallise or unmix.", "cell": "Number 2 of 6. One cell's values scatter about the glass's.", "atoms_in_the_cell": {"In": 6, "O": 54, "Sn": 4, "Zn": 37}, "structure": {"method": "A learned potential's quench, last relaxed in r²SCAN+rVV10 by our DFT code.", "cubic_cell_side_angstrom": 10.782, "positions_angstrom": {"In": [[5.31, 8.07, 9.84], [5.11, 2.87, 3.12], [9.49, 10.74, 7.49], [7.23, 5.02, 8.85], [1.12, 8.96, 9.69], [4.1, 4.24, 8.47]], "O": [[5.73, 8.09, 5.12], [4.32, 4.74, 2.64], [9.31, 6.44, 1.7], [7.39, 10.15, 1.17], [9.13, 3.65, 1.86], [0.39, 8.9, 3.1], [2.47, 8.06, 5.97], [5.52, 0.83, 7.95], [10.65, 1.47, 8.43], [6.6, 6.86, 2.51], [3.19, 7.2, 3.26], [2.12, 9.63, 0.78], [2.48, 10.28, 8.42], [7.35, 7.83, 10.1], [2.88, 1.58, 10.75], [3.36, 2.24, 8.12], [4.21, 2.89, 5.17], [1.27, 3.61, 2.04], [8.22, 3.21, 9.53], [10.45, 7.24, 5.83], [6.66, 5.02, 0.12], [1.52, 6.98, 9.11], [8.06, 0.12, 9.09], [1.19, 0.85, 3.02], [1.64, 5.2, 4.71], [1.23, 2.14, 6.02], [7.66, 6.39, 7.35], [6.05, 3.64, 7.72], [5.23, 6.16, 8.56], [3.37, 10.75, 5.49], [9.14, 1.04, 3.54], [10.41, 8.92, 8.16], [10.14, 1.31, 0.96], [6.13, 0.46, 4.96], [4.13, 7.15, 0.43], [0.41, 4.08, 10.12], [10.12, 3.44, 4.46], [8.47, 1.7, 6.64], [7.98, 9.3, 6.78], [5.14, 8.73, 7.8], [10.32, 4.56, 7.16], [8.25, 8.96, 3.73], [4.93, 9.4, 2.46], [8.62, 5.66, 4.63], [4.21, 1.12, 2.59], [6.81, 3.29, 4.33], [0.05, 10.31, 5.75], [3.49, 4.53, 10.43], [1.31, 6.26, 1.36], [2.48, 4.82, 7.32], [10.25, 9.09, 0.27], [4.82, 5.71, 5.66], [6.57, 2.06, 1.6], [4.96, 10.16, 10.36]], "Sn": [[10.47, 5.31, 5.32], [10.61, 2.38, 2.75], [3.92, 0.69, 9.3], [5.84, 7.05, 6.79]], "Zn": [[0.31, 10.36, 1.54], [7.57, 3.34, 0.61], [8.32, 4.15, 3.53], [2.46, 6.25, 10.58], [7.28, 1.96, 8.27], [6.66, 10.03, 8.04], [7.74, 1.59, 4.85], [5.04, 6.71, 3.72], [4.55, 10.48, 3.97], [2.46, 3.55, 5.68], [0.83, 5.19, 8.49], [10.06, 2.43, 9.99], [7.02, 9.53, 5.12], [10.78, 7.69, 1.59], [9.06, 7.69, 7.13], [8.27, 0.92, 1.77], [6.76, 8.8, 2.36], [2.36, 5.31, 2.79], [2.64, 0.66, 1.63], [0.75, 8.64, 6.6], [3.4, 8.44, 1.71], [7.63, 6.61, 0.8], [2.87, 6.19, 6.0], [10.57, 4.94, 1.08], [2.05, 3.31, 0.22], [4.89, 5.33, 0.9], [3.53, 9.41, 6.87], [9.83, 9.95, 4.12], [1.56, 0.57, 4.95], [1.82, 8.19, 4.1], [8.44, 7.08, 3.45], [8.43, 9.49, 10.41], [5.56, 0.26, 1.27], [1.64, 1.46, 7.81], [4.71, 1.33, 6.22], [10.17, 2.68, 6.6], [5.76, 3.99, 5.81]]}}, "density": {"method": "The volume that VASP's r²SCAN+rVV10 gave after the learned potential's quench.", "known_error": "It was 4% from the measured density (root mean square) in 45 oxide glasses and dense films.", "g_per_cm3": 5.89}, "thermal_conductivity": {"method": "Calculated by the harmonic theory of Allen and Feldman, in r²SCAN+rVV10 without spin, by our plane-wave PAW DFT code. That relaxed the cell's atoms again at its volume, to 0.003 eV/Å, and found its force constants by perturbation theory, at 500 eV and Γ. They were interpolated to 4×4×4 wavevectors, with the long-ranged forces of the Born charges. A mode's diffusivity sums its couplings to the others by the heat flux, and we gave that sum's delta function a Gaussian's standard deviation of 0.92 meV, which is four spacings of the lower half of the modes. The modes have Bose–Einstein statistics, and the structure is frozen at every temperature. Anharmonicity, the long free paths of sound waves, any electrons' heat and a film's interfaces are left out.", "known_error": "It usually reads low, and it failed its check on films. For about 55 bulk oxide glasses at room temperature, it gave a median 0.8 of the measured value, and 0.65 to 1.1 for eight in ten. About a quarter of those were measured as diffusivities, which we multiplied by our own heat capacities. For 19 oxide and nitride films the median was 0.8 too, but that range was 0.5 to 1.6, and it predicted the changes between one laboratory's films no better than assuming none. In–Zn and In–Ga–Zn oxides read 0.45 to 0.75, and no oxide of Hf or Zr could be checked. Other temperatures are nearly unchecked, and the cold values can be much lower still, as Si₃N₄'s was at 100 K.", "at_300_k_w_per_m_k": 0.787, "along_x_y_and_z_at_300_k_w_per_m_k": [0.784, 0.831, 0.745], "by_temperature_w_per_m_k": {"100 K": 0.468, "150 K": 0.599, "200 K": 0.687, "250 K": 0.746, "300 K": 0.787, "400 K": 0.834, "500 K": 0.86, "600 K": 0.874}}, "dielectric_response": {"method": "Perturbation theory in r²SCAN+rVV10 by our DFT code, on a shifted 2×2×2 mesh, with the ions' part from the harmonic modes at Γ. One soft mode can dominate that part in a cell.", "known_error": "These weren't themselves checked against measurements. In 356 oxide cells both constants were a median 2% above those of a method in VASP, whose static constant erred by about 25% against measured oxides. That one was 1.6 to 1.8 times too high for five of nine films with much La or Zr, and only 0.4 to 0.6 of the four highest measured constants, those of Nb₂O₅, SrTa₂O₆, LaLuO₃ and a bismuth borate.", "electronic_dielectric_constant": 4.44, "static_dielectric_constant": 12.1, "mean_born_charges_e": {"In": 3.16, "O": -2.08, "Sn": 3.7, "Zn": 2.12}}, "notes_on_the_results": {"remarks": ["2 of the 6 melts showed Bragg peaks at first, and ended amorphous only when cooled again, faster."]}, "run_times": ["r²SCAN+rVV10 relaxation, perturbation theory with a field and Allen–Feldman sums in our DFT code (101 atoms): 672 s on 16 vCPUs (AMD EPYC)."]}